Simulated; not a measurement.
{"material": "amorphous SiO₂/largely crystalline HfO₂ with an oxide layer of 50% Ac and 50% Sn", "family": "dipole layers between amorphous silica and largely crystalline hafnia", "design": {"dopant": "Ac", "codopant": "Sn", "share": 50}, "added_cations_1e14_per_cm2": {"Ac": 3.63, "Sn": 3.63}, "method": "Learned potentials made this structure. NEP89 quenched the two films, and PET-MAD relaxed them, and then, with every mass set to 25 u, melted the middle of the stack at 5000 K, held it at 3200 K for 4.5 ps, cooled it to 1400 K in 9 ps and then to 100 K, and relaxed it. r²SCAN at 500 eV (PAW, Γ point, dipole correction) then relaxed it for up to 12 steps, towards 0.12 eV/Å. Atoms tagged 0 stayed where the potentials put them, and those tagged 2 moved as one body. The undoped stacks' and crystalline oxides' values were calculated beforehand in the DFT code, with the same PAW files. A threshold shift is the vacuum step of a blank, which is the same stack with a layer of HfO₂, less this stack's.", "check_against_measurements": "This method missed its check: for six elements, differences between mean shifts were 0.32 V off, where 0.25 was allowed and predicting no change gives 0.44. That supports a large change's direction, and not its size. The other quantities are unchecked. No measured shift was compared for Ac. No measured shift was compared for Sn.", "limits": "There is no silicon channel, gate metal or fixed charge, and the layer was put at the interface by hand. The potentials have no explicit long-range electrostatics. PET-MAD's energies favour large dipoles more than r²SCAN's do, so it probably exaggerates differences between layers. The slab's free faces can set its gap. The melt's height is fixed by an assumed volume for each oxide, which the added thickness mostly repeats.", "note": "This is one small glass. Its step scatters from glass to glass by 0.6 to 1.2 V, depending on the layer, so only the mean of many is a prediction. A state's shares are as the DFT code divides it among the atoms, and another division would give other shares.", "zero_of_the_shifts": "The blank only adds HfO₂ to HfO₂, which should shift nothing, yet its vacuum step lies 0.26 ± 0.05 V from that of the stack with no layer, for an unknown cause. So the zero of these shifts is unsure by about that much, and those from the blank were mostly more negative than the measured ones.", "threshold_shift_of_all_cells_V": {"mean": -0.503, "standard_error": 0.077, "cells": 111, "mean_from_the_stack_with_no_layer": -0.244}, "r2SCAN": {"vacuum_step_hafnia_less_silica_eV": -1.76, "slab_gap_eV": 3.298, "highest_filled_state_shares": {"Si": 0.03, "O": 0.95, "Hf": 0.01, "Sn": 0.0, "Ac": 0.01}, "lowest_empty_state_shares": {"Si": 0.02, "O": 0.59, "Hf": 0.1, "Sn": 0.27, "Ac": 0.03}, "threshold_shift_V": 0.252, "largest_force_left_eV_per_angstrom": 0.582, "dopants": {"Ac": {"effective_coordination_number": 6.74, "oxygen_bond_angstrom": 2.599, "share_of_its_oxygens_on_Si": 0.16, "share_of_its_oxygens_on_Hf": 0.76}, "Sn": {"effective_coordination_number": 5.23, "oxygen_bond_angstrom": 2.048, "share_of_its_oxygens_on_Si": 0.17, "share_of_its_oxygens_on_Hf": 0.72}}, "Si_O_Si_bridges": 45, "oxygens_on_one_Si": 6, "O_O_bonds": 0}, "structure_from_the_learned_potentials": {"cell_angstrom": [10.5, 10.5, 30.0], "elements": "Si O O O O O O Si O Si O O Si O Si Si O O O O O O O Si O Si Si Si O Si O O Si O Si O O O Si Si O O O O O O Si Si O O O O O O Si Si O O O O O Si Si O O O O Si O Si O Si O Hf Hf O Hf Hf Hf O O Hf Hf O O Hf Hf O Hf O O O O O O O Hf O Hf Hf O O O Hf O O O O O O Hf O O Hf O O O Hf O O O Hf O O O Hf O Hf O O O O O O O Hf Hf O Hf Hf O O O O Sn Ac O Ac O Ac O O O O Sn Sn O O Ac O O O O O Sn O", "tags": "0001010101010001011001101010100111000001011010011110001100101100101111101222212122212212112121222111122122112211111112222221122111212121122121111111111111111111111111", "positions_angstrom": [[4.192, 7.309, 6.461], [10.113, 2.678, 7.137], [5.676, 0.878, 5.339], [6.099, 3.49, 11.364], [7.445, 2.252, 6.844], [5.462, 4.157, 13.876], [2.158, 2.069, 6.616], [6.348, 7.651, 11.967], [2.629, 6.923, 6.234], [1.256, 2.096, 12.621], [1.363, 6.406, 8.562], [3.997, 2.761, 10.263], [7.486, 5.762, 8.795], [6.693, 7.176, 8.682], [5.198, 10.013, 6.158], [7.893, 0.447, 9.874], [8.448, 8.192, 6.594], [7.949, 5.302, 10.308], [7.958, 7.312, 11.863], [10.499, 6.681, 6.194], [5.989, 3.708, 5.471], [2.625, 1.74, 13.512], [2.028, 7.973, 10.659], [3.377, 1.341, 7.411], [0.745, 1.404, 20.742], [1.363, 6.176, 6.934], [9.599, 10.451, 12.522], [5.959, 2.256, 6.221], [6.173, 8.701, 13.152], [1.162, 3.162, 7.297], [6.44, 9.789, 7.179], [10.119, 5.779, 12.196], [2.342, 6.519, 9.962], [5.624, 8.242, 10.616], [8.837, 1.728, 7.442], [5.156, 6.067, 6.102], [8.263, 9.516, 8.998], [6.666, 4.734, 7.841], [5.213, 7.354, 9.299], [1.164, 5.181, 12.495], [4.788, 8.552, 5.555], [4.92, 1.217, 12.165], [4.002, 6.308, 9.895], [4.737, 2.256, 7.321], [6.36, 1.1, 10.052], [1.644, 3.34, 8.853], [6.424, 5.077, 6.247], [5.366, 2.121, 10.89], [8.47, 0.302, 11.383], [7.111, 1.82, 14.288], [0.846, 3.612, 12.844], [8.926, 6.031, 8.112], [8.643, 1.626, 9.049], [3.774, 10.405, 6.827], [3.738, 0.546, 13.067], [8.564, 5.799, 11.778], [4.245, 7.67, 8.059], [7.83, 5.786, 5.747], [5.65, 6.168, 12.156], [1.404, 4.589, 6.611], [1.673, 8.104, 13.368], [1.703, 8.871, 11.988], [8.938, 6.659, 6.601], [8.978, 0.225, 6.829], [10.472, 1.23, 13.094], [2.813, 1.052, 8.908], [1.868, 5.368, 11.031], [2.491, 2.334, 9.822], [1.582, 1.883, 11.064], [6.11, 4.648, 12.502], [2.1, 5.557, 13.75], [8.029, 9.513, 7.387], [5.977, 9.909, 18.996], [9.482, 1.494, 24.234], [4.234, 9.327, 23.133], [0.735, 7.888, 24.658], [5.982, 1.492, 24.235], [9.721, 5.609, 16.978], [9.482, 6.743, 24.233], [0.0, 7.431, 17.259], [2.484, 8.21, 22.841], [7.731, 9.33, 23.136], [2.483, 6.74, 24.23], [4.326, 4.164, 21.008], [0.729, 5.447, 24.6], [0.733, 4.077, 23.132], [9.637, 5.473, 20.54], [7.728, 5.45, 24.607], [2.177, 10.358, 20.457], [2.953, 1.344, 19.299], [7.734, 2.642, 24.66], [1.33, 2.084, 17.047], [5.983, 2.962, 22.845], [4.06, 6.06, 16.348], [7.734, 7.891, 24.661], [4.232, 7.888, 24.659], [7.731, 4.08, 23.135], [2.271, 4.149, 18.795], [1.152, 2.519, 19.058], [0.328, 8.31, 19.095], [7.902, 9.616, 21.032], [2.483, 2.96, 22.84], [4.23, 2.639, 24.659], [2.496, 5.272, 20.366], [7.728, 0.201, 24.609], [9.471, 0.241, 22.65], [9.65, 1.858, 18.731], [4.122, 9.636, 20.898], [0.735, 2.638, 24.658], [2.478, 0.236, 22.648], [2.403, 0.324, 17.144], [0.904, 6.553, 20.084], [4.057, 6.351, 19.624], [7.929, 3.047, 18.644], [1.269, 9.903, 15.875], [2.428, 8.527, 19.329], [7.757, 4.597, 20.955], [0.733, 9.326, 23.132], [9.481, 8.215, 22.845], [5.978, 0.24, 22.649], [0.729, 0.198, 24.602], [4.232, 4.077, 23.132], [2.479, 5.486, 22.648], [9.546, 4.55, 18.69], [0.793, 5.092, 16.079], [5.983, 6.74, 24.234], [5.977, 5.489, 22.647], [5.868, 5.502, 20.511], [7.842, 1.9, 20.443], [8.993, 7.181, 19.631], [4.233, 0.197, 24.604], [0.436, 9.344, 20.966], [5.984, 8.213, 22.846], [6.35, 1.873, 18.253], [9.47, 5.49, 22.648], [7.147, 3.596, 15.092], [9.359, 0.539, 20.456], [9.482, 2.964, 22.845], [2.483, 1.491, 24.232], [4.449, 8.348, 19.216], [4.232, 5.446, 24.603], [3.999, 1.529, 16.562], [5.684, 3.869, 16.357], [0.706, 4.154, 20.961], [7.493, 8.527, 19.364], [2.06, 7.387, 15.442], [4.003, 9.473, 17.432], [5.472, 1.398, 20.527], [7.843, 5.547, 16.082], [9.564, 0.546, 16.461], [6.122, 7.473, 20.402], [0.202, 9.522, 11.792], [2.869, 10.033, 12.152], [0.983, 10.321, 18.575], [5.53, 0.373, 17.161], [6.671, 10.385, 14.056], [4.59, 10.499, 14.328], [7.752, 4.812, 12.877], [3.174, 3.783, 15.648], [6.546, 4.782, 18.732], [8.407, 2.895, 16.614], [6.218, 7.603, 17.857], [7.033, 10.214, 16.065], [9.059, 9.664, 18.696], [5.937, 5.796, 17.035], [8.736, 10.024, 13.844]]}, "structure_after_r2SCAN": {"cell_angstrom": [10.5, 10.5, 30.0], "elements": "Si O O O O O O Si O Si O O Si O Si Si O O O O O O O Si O Si Si Si O Si O O Si O Si O O O Si Si O O O O O O Si Si O O O O O O Si Si O O O O O Si Si O O O O Si O Si O Si O Hf Hf O Hf Hf Hf O O Hf Hf O O Hf Hf O Hf O O O O O O O Hf O Hf Hf O O O Hf O O O O O O Hf O O Hf O O O Hf O O O Hf O O O Hf O Hf O O O O O O O Hf Hf O Hf Hf O O O O Sn Ac O Ac O Ac O O O O Sn Sn O O Ac O O O O O Sn O", "tags": "0001010101010001011001101010100111000001011010011110001100101100101111101222212122212212112121222111122122112211111112222221122111212121122121111111111111111111111111", "positions_angstrom": [[4.192, 7.309, 6.461], [10.113, 2.678, 7.137], [5.676, 0.878, 5.339], [6.18, 3.333, 11.206], [7.445, 2.252, 6.844], [5.35, 3.979, 13.552], [2.158, 2.069, 6.616], [6.202, 7.543, 11.935], [2.629, 6.923, 6.234], [0.997, 2.017, 12.453], [1.363, 6.406, 8.562], [3.904, 2.728, 10.357], [7.486, 5.762, 8.795], [6.693, 7.176, 8.682], [5.198, 10.013, 6.158], [7.844, 0.436, 9.838], [8.448, 8.192, 6.594], [7.926, 5.324, 10.285], [7.834, 7.346, 11.89], [10.499, 6.681, 6.194], [5.989, 3.708, 5.471], [2.367, 1.777, 13.393], [1.961, 7.97, 10.625], [3.377, 1.341, 7.411], [-0.244, 1.037, 20.689], [1.363, 6.176, 6.934], [9.419, 10.306, 12.51], [5.959, 2.256, 6.221], [5.795, 8.457, 13.187], [1.162, 3.162, 7.297], [6.44, 9.789, 7.179], [10.05, 5.912, 12.118], [2.316, 6.51, 9.973], [5.569, 8.257, 10.604], [8.837, 1.728, 7.442], [5.156, 6.067, 6.102], [8.263, 9.516, 8.998], [6.666, 4.734, 7.841], [5.213, 7.354, 9.299], [0.97, 5.084, 12.409], [4.788, 8.552, 5.555], [4.792, 1.106, 12.141], [3.97, 6.314, 9.878], [4.737, 2.256, 7.321], [6.272, 0.992, 9.996], [1.644, 3.34, 8.853], [6.424, 5.077, 6.247], [5.299, 2.019, 10.863], [8.374, 0.254, 11.344], [6.851, 1.504, 14.474], [0.475, 3.516, 12.456], [8.926, 6.031, 8.112], [8.643, 1.626, 9.049], [3.774, 10.405, 6.827], [3.493, 0.582, 13.028], [8.494, 5.852, 11.748], [4.245, 7.67, 8.059], [7.83, 5.786, 5.747], [5.614, 6.017, 11.945], [1.404, 4.589, 6.611], [1.664, 7.883, 13.311], [1.586, 8.754, 12.01], [8.938, 6.659, 6.601], [8.978, 0.225, 6.829], [10.294, 1.102, 13.035], [2.813, 1.052, 8.908], [1.839, 5.367, 11.056], [2.426, 2.297, 9.828], [1.435, 1.708, 10.94], [6.171, 4.526, 12.316], [1.677, 5.22, 13.835], [8.029, 9.513, 7.387], [4.956, 9.57, 18.674], [8.45, 1.071, 23.989], [3.203, 8.904, 22.888], [-0.296, 7.465, 24.412], [4.951, 1.069, 23.989], [8.664, 5.096, 16.716], [8.45, 6.32, 23.988], [-1.009, 6.949, 17.104], [1.452, 7.787, 22.595], [6.7, 8.907, 22.891], [1.452, 6.317, 23.985], [3.295, 3.819, 20.767], [-0.302, 5.024, 24.354], [-0.298, 3.653, 22.886], [8.695, 5.246, 20.332], [6.696, 5.027, 24.361], [1.158, 9.968, 20.3], [1.993, 0.948, 19.219], [6.702, 2.219, 24.415], [0.439, 1.655, 16.983], [4.952, 2.539, 22.599], [3.016, 5.809, 16.547], [6.703, 7.468, 24.415], [3.201, 7.465, 24.414], [6.7, 3.657, 22.889], [1.315, 3.762, 18.561], [0.183, 2.126, 18.982], [-0.705, 7.986, 18.77], [6.845, 9.288, 20.78], [1.452, 2.537, 22.594], [3.199, 2.216, 24.413], [1.498, 4.909, 20.139], [6.697, -0.222, 24.363], [8.44, -0.182, 22.404], [8.693, 1.637, 18.652], [3.086, 9.15, 20.627], [-0.296, 2.215, 24.413], [1.447, -0.187, 22.403], [1.516, -0.202, 17.198], [-0.021, 6.272, 19.859], [3.001, 6.08, 19.486], [6.992, 2.821, 18.65], [0.338, 9.511, 15.896], [1.449, 8.409, 18.696], [6.76, 4.216, 20.654], [-0.298, 8.903, 22.887], [8.45, 7.792, 22.6], [4.947, -0.184, 22.403], [-0.302, -0.226, 24.356], [3.201, 3.654, 22.886], [1.448, 5.063, 22.402], [8.58, 4.324, 18.582], [-0.256, 4.634, 15.808], [4.952, 6.317, 23.988], [4.946, 5.066, 22.402], [4.841, 5.171, 20.276], [6.857, 1.539, 20.306], [8.024, 6.933, 19.504], [3.202, -0.226, 24.359], [-0.534, 8.905, 20.757], [4.952, 7.79, 22.6], [5.683, 1.495, 17.847], [8.439, 5.067, 22.402], [6.232, 3.272, 15.164], [8.399, 0.162, 20.233], [8.451, 2.541, 22.6], [1.452, 1.068, 23.986], [3.486, 7.974, 18.828], [3.201, 5.023, 24.358], [3.033, 1.092, 16.592], [4.574, 3.555, 16.112], [-0.278, 3.8, 20.723], [6.496, 8.201, 19.094], [1.223, 7.094, 15.386], [3.176, 8.999, 16.952], [4.526, 0.91, 20.216], [6.774, 5.301, 15.815], [8.76, 0.454, 16.359], [5.142, 7.117, 20.127], [0.039, 9.325, 11.886], [2.662, 9.999, 12.184], [-0.166, 10.146, 18.547], [4.68, -0.02, 16.728], [6.351, 10.15, 13.964], [4.305, 10.581, 14.355], [7.74, 4.797, 12.753], [2.021, 3.426, 15.909], [5.488, 4.456, 18.494], [7.727, 3.033, 16.606], [5.278, 7.286, 17.619], [6.364, 9.758, 15.951], [8.065, 9.331, 18.474], [4.956, 5.498, 16.792], [8.436, 9.864, 13.748]]}, "run_times": ["melt and quench of 2 cells with the learned potential PET-MAD, 64 runs (166 atoms): 2,729 to 7,114 s each on 4 vCPUs (AMD EPYC, Intel Xeon).", "r²SCAN relaxation, 127 runs (166 atoms): 375 to 3,554 s each on 16 vCPUs (AMD EPYC, Intel Xeon).", "HSE06 single point, 3 runs (166 atoms): 745 to 1,917 s each on 16 vCPUs (AMD EPYC, Intel Xeon)."]}